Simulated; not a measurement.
{"formula": "Ca2Ru2Ge2C", "space_group": "C2/m", "property": "Bader charges", "method": {"name": "r²SCAN, with Bader's analysis of the density", "program": "our DFT code", "known_error": "In our tests on over 100 crystals, our DFT code's and VASP's mean charges of an element differed by 0.01 e in the median, and by about 0.3 e at most, in perchlorates, where our DFT code's match a calculation with all the electrons."}, "notes": ["A Bader charge is not an oxidation state: in a salt it's usually smaller, and in an alloy it also counts how the atoms share the space.", "Our own script averages the atoms' charges, and gives any maximum of the density on a bond between two like atoms of a non-metal or metalloid to those atoms.", "Electrons between the atoms, as in an electride, count as an atom's unless the density has a maximum there."], "structure": {"cell": {"a": 11.036, "b": 4.144, "c": 7.148, "beta": 129.12}, "sites": [["Ca", "4i", 0.4353, 0, 0.7048], ["Ru", "4i", 0.1977, 0, 0.0893], ["Ge", "4i", 0.1582, 0, 0.7087], ["C", "2a", 0, 0, 0]], "relaxed_in": "r²SCAN", "starting_structure": "a calculated one from the Alexandria database"}, "values": {"mean_charges_e": {"Ca": 1.42, "Ru": -0.39, "Ge": -0.51, "C": -1.02}, "mean_basin_volumes_Å3": {"Ca": 13.5, "Ru": 20.4, "Ge": 22.6, "C": 13.9}}, "ground_state": {"method": "r²SCAN", "program": "our DFT code", "energy_above_hull_meV_per_atom": 0, "magnetic_order": "none"}, "run_times": {"this_property": ["Our DFT code, r²SCAN single point with Bader charges (7 atoms, 720 k-points): 11 s on 16 vCPUs (AMD EPYC)."]}}